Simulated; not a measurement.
{"formula": "K3ErV2O8", "space_group": "P-3m1", "property": "band gap under pressure", "method": {"name": "r²SCAN, from cells of slightly less and more volume with the shape and atoms relaxed, at 0 K", "program": "our DFT code", "known_error": "In our tests of r²SCAN on nine mostly stiff crystals without moments, the gap's dE/d ln V was on average 1.0 eV from the measured one and its dE/dP 7 meV per GPa, though a soft crystal's error per GPa can be many times that; none of those tests used our PAW files with 4f in the core."}, "notes": ["With 4f held in the core, the band edges are those of the other electrons, and the real crystal may have a 4f level between them.", "The remaining notes are on the crystal's structure and ground state.", "Er is calculated as trivalent, with its 4f electrons held in the core, so their moment and levels are left out. Its PAW file is pslibrary's, regenerated with an added f projector that was set by agreement with VASP.", "The gap in r²SCAN is usually too narrow, but the 4f levels that are left out, above all Pr's and Tb's, can really lie inside a wide gap, and make the real one narrower still."], "caution": "Some of these results are doubtful; see the notes after them.", "structure": {"cell": {"a": 5.888, "c": 7.501}, "sites": [["K", "1a", 0, 0, 0], ["K", "2d", "1/3", "2/3", 0.3181], ["Er", "1b", 0, 0, 0.5], ["V", "2d", "1/3", "2/3", 0.759], ["O", "2d", "1/3", "2/3", 0.9782], ["O", "6i", 0.1743, 0.8257, 0.6769]], "relaxed_in": "r²SCAN", "starting_structure": "a calculated one from the Open Quantum Materials Database"}, "values": {"gap_slope_with_pressure_meV_per_GPa": 8.4, "gap_slope_with_log_volume_eV": -0.42, "least_direct_gap_slope_with_log_volume_eV": -0.41, "hydrostatic_bulk_modulus_GPa": 50.2}, "ground_state": {"method": "r²SCAN", "program": "our DFT code", "energy_above_hull_meV_per_atom": 0, "band_gap_eV": 3.79, "magnetic_order_without_4f_moments": "none"}, "notes_on_the_results": {"notes": ["With 2% less and more volume (steps of 0.02 in ln V), and the shape and atoms relaxed, the pressure changes by +1.06 and −0.95 GPa, which is a bulk modulus of 50.2 GPa. Each 1% of volume changes a by 0.27% and c by 0.47%.", "The r²SCAN gap changes by +9 meV when squeezed and by −7 meV when stretched, so dE/d ln V is −0.42 eV and dE/dP is 8.4 meV per GPa.", "The least direct gap changes by +9 meV when squeezed and by −7 meV when stretched, so its dE/d ln V is −0.41 eV and its dE/dP is 8.1 meV per GPa.", "A slope of under 1 eV in the volume is within the method's error, so even its sign is unsure."]}, "run_times": {"this_property": ["Our DFT code, r²SCAN relaxation in a fixed cell, 7 runs (14 atoms, 240 k-points): from 9 s (2 steps) to 21 s (5 steps) on 16 vCPUs (AMD EPYC), summing to 93 s.", "Our DFT code, r²SCAN single point with band energies, 3 runs (14 atoms, 48 k-points, bands at 36 k-points): 12 to 14 s each on 4 vCPUs (AMD EPYC), summing to 39 s.", "Together these used 27 vCPU-minutes."]}}